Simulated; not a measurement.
{"formula": "Ba3Fe2O5Te", "space_group": "P4/mmm", "property": "effective masses", "method": {"name": "r²SCAN without spin–orbit coupling or phonons, as the bare bands' conductivity masses, averaged over each edge's carriers at 300 K", "program": "The DFT code and BoltzTraP2 26.3.1", "known_error": "We have no test on magnets or on bands as narrow as its electrons', whose masses depend strongly on the functional, and whose real carriers often hop as small polarons."}, "notes": ["A carrier's mass is the harmonic mean over directions.", "The distance to the next band is the least at one k-point, among the states within 0.1 eV of the edge.", "The moments are held in their order, which a real crystal may have lost at 300 K. Another order, even of nearly the same energy, can halve or double a heavy mass.", "Values are capped at 50 mₑ. A heavier mass is only rough, and the interpolation's noise can make it far too light.", "The remaining notes are on the crystal's structure and ground state.", "The ground state's two gaps alone don't show whether spin–orbit coupling has inverted the bands.", "With spin–orbit coupling a gap in r²SCAN is usually too narrow, unless the bands are inverted, so it needn't be nearer the real one than the gap without.", "r²SCAN can choose the wrong magnetic order, or give one to a crystal that really has none."], "caution": "Some of these results are doubtful; see the notes after them.", "structure": {"cell": {"a": 4.048, "c": 12.009}, "sites": [["Ba", "1a", 0, 0, 0], ["Ba", "2g", 0, 0, 0.3276], ["Fe", "2h", 0.5, 0.5, 0.156], ["O", "1c", 0.5, 0.5, 0], ["O", "4i", 0, 0.5, 0.1792], ["Te", "1d", 0.5, 0.5, 0.5]], "relaxed_in": "r²SCAN", "starting_structure": "a calculated one from the Materials Project"}, "values": {"electron_mass_mₑ": 18, "electron_masses_by_direction_mₑ": {"in the ab plane": 12, "along c": "over 50"}, "electron_density_of_states_mass_mₑ": 19, "effective_density_of_conduction_states_at_300_K_per_cm3": 2.1e+21, "distance_to_the_next_conduction_band_of_its_spin_eV": 0.0, "hole_mass_mₑ": 0.73, "hole_masses_by_direction_mₑ": {"in the ab plane": 0.49, "along c": "over 50"}, "hole_density_of_states_mass_mₑ": 8.5, "effective_density_of_valence_states_at_300_K_per_cm3": 6.2e+20, "distance_to_the_next_valence_band_of_its_spin_eV": 0.0}, "ground_state": {"method": "r²SCAN", "program": "dft", "energy_above_hull_meV_per_atom": 29, "magnetic_order": "antiferromagnetic"}, "notes_on_the_results": {"notes": ["Spin–orbit coupling, which is left out, takes much of r²SCAN's gap, so the real masses may be far from these, and even several times lighter.", "Electrons: 12.5 mₑ in the ab plane and 150 along c, with a harmonic mean of 18.0. Their density-of-states mass, with all bands and valleys, is 19.2 mₑ. Two bands of one spin meet at the edge.", "Holes: 0.49 mₑ in the ab plane and over 73 along c, with a harmonic mean of 0.73. Their density-of-states mass, with all bands and valleys, is 8.51 mₑ. At the edge's own wavevector, the next band of its spin lies 0.58 eV lower. Among the states within 0.1 eV of the edge, that vertical distance falls to zero.", "HSE06 puts a band edge in another valley, so the masses may differ from these.", "The gap of these bands, 0.52 eV, is well under HSE06's, 1.21, but HSE06 can overstate the gaps of such compounds, so either may be the nearer.", "The real crystal may be a metal, without these band edges.", "The magnetic cell is twice as large as the crystal's primitive cell. That folds the bands, so the next band can be the same one, brought from another wavevector.", "The remaining notes are on the crystal's structure and ground state.", "Without a U, the gap in r²SCAN of a compound with moments on an open d shell can be several times too narrow."]}, "run_times": {"this_property": ["r²SCAN single point with band energies, 7 runs (22 atoms, 100 k-points, spin-polarised): from 11 s (bands at 2 k-points) to 84 s (bands at 320 k-points) on 16 vCPUs (AMD EPYC), summing to 5.8 min.", "BoltzTraP2, band interpolation and Boltzmann transport (22 atoms, 18 bands, 607 irreducible k-points): 12 s on 4 vCPUs (AMD EPYC).", "Together these used 93 vCPU-minutes."]}}